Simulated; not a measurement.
{"material": "amorphous Al₇₀Hf₂₃Nb₇ oxide", "nominal_atomic_percent": {"Al": 26.07, "Hf": 8.57, "Nb": 2.61, "O": 62.76}, "how_its_cells_were_made": "The learned potential PET-MAD-S 1.6 cooled 6 melts of about 99 atoms (starting temperature 3200 to 4400 K) at 71 to 96 K/ps, with its pressure corrected to DFT's, to 45% of their starting temperature, and then to 300 K in a few ps. VASP, in r²SCAN+rVV10 without spin, then relaxed each glass's atoms and volume at 0 K. Springs kept the hot anions from pairing. So fast a quench leaves more disorder than a real glass has, and the composition may really crystallise or unmix.", "cell": "Number 5 of 6. One cell's values scatter about the glass's.", "atoms_in_the_cell": {"Al": 27, "Hf": 8, "Nb": 3, "O": 64}, "structure": {"method": "A learned potential's quench, last relaxed in r²SCAN+rVV10 by our DFT code.", "cubic_cell_side_angstrom": 10.409, "positions_angstrom": {"Al": [[3.31, 5.38, 3.67], [1.4, 8.66, 4.21], [8.37, 5.06, 0.81], [9.17, 9.58, 4.85], [5.6, 2.39, 7.03], [2.07, 6.84, 1.57], [3.0, 4.03, 6.51], [6.63, 9.17, 6.29], [8.74, 0.34, 1.69], [8.46, 4.13, 5.1], [3.84, 10.32, 5.89], [6.31, 9.24, 0.9], [3.38, 5.95, 9.15], [4.57, 3.42, 9.66], [5.93, 3.63, 2.25], [1.46, 1.77, 1.95], [9.01, 4.66, 8.45], [0.51, 4.3, 0.3], [1.97, 9.38, 8.84], [7.08, 7.66, 8.89], [10.24, 5.32, 2.87], [8.1, 7.72, 2.7], [8.5, 2.01, 6.7], [1.01, 9.55, 1.33], [4.81, 10.03, 8.56], [0.3, 5.93, 5.94], [3.67, 2.39, 3.86]], "Hf": [[2.76, 7.35, 6.56], [5.12, 6.29, 1.24], [4.91, 8.13, 3.99], [1.67, 2.48, 8.85], [7.28, 1.95, 10.0], [0.91, 1.63, 5.27], [10.4, 7.22, 9.09], [9.5, 10.3, 8.44]], "Nb": [[7.34, 1.84, 3.87], [5.79, 5.85, 6.42], [4.1, 0.8, 0.84]], "O": [[3.23, 9.3, 7.33], [8.28, 9.71, 6.34], [3.53, 1.92, 9.7], [0.48, 10.08, 4.75], [4.7, 0.88, 7.23], [4.56, 4.73, 2.57], [6.32, 7.46, 2.7], [7.95, 9.14, 1.57], [9.08, 2.38, 4.92], [1.11, 0.59, 9.0], [0.94, 6.01, 0.34], [8.83, 6.0, 9.76], [3.67, 7.06, 2.7], [3.54, 9.76, 9.76], [5.9, 2.82, 8.67], [9.0, 8.07, 4.11], [5.02, 9.83, 1.99], [0.21, 3.91, 8.99], [6.73, 4.97, 1.37], [5.87, 0.17, 10.1], [7.58, 3.65, 3.42], [0.05, 0.46, 1.94], [1.05, 2.42, 3.52], [1.29, 8.26, 2.48], [3.32, 2.09, 2.18], [8.98, 6.35, 2.1], [0.91, 8.7, 10.27], [0.49, 8.87, 7.8], [5.45, 2.28, 3.55], [3.08, 8.88, 4.83], [3.05, 4.16, 8.59], [1.03, 7.41, 5.34], [9.86, 6.05, 7.45], [3.34, 6.86, 0.32], [1.63, 5.58, 2.87], [6.18, 7.71, 0.01], [4.11, 6.4, 5.06], [8.33, 0.21, 3.67], [7.53, 1.65, 1.81], [3.0, 1.13, 4.94], [2.36, 0.2, 1.37], [7.86, 1.24, 8.16], [8.6, 3.78, 6.94], [6.08, 8.92, 7.95], [5.43, 9.87, 5.13], [10.08, 1.23, 6.91], [6.2, 7.6, 5.55], [6.9, 6.23, 7.86], [1.92, 2.63, 6.79], [8.2, 3.69, 9.87], [5.43, 2.61, 0.77], [4.26, 6.46, 7.64], [4.82, 3.95, 6.57], [9.77, 4.15, 1.6], [3.15, 3.87, 4.64], [7.01, 5.08, 5.34], [8.64, 8.47, 8.97], [4.8, 5.12, 10.01], [6.84, 1.99, 5.83], [8.86, 0.59, 10.3], [1.41, 2.83, 0.53], [9.87, 5.09, 4.62], [1.93, 5.4, 6.36], [2.05, 7.07, 8.47]]}}, "density": {"method": "The volume that VASP's r²SCAN+rVV10 gave after the learned potential's quench.", "known_error": "It was 4% from the measured density (root mean square) in 45 oxide glasses and dense films.", "g_per_cm3": 5.09}, "thermal_conductivity": {"method": "Calculated by the harmonic theory of Allen and Feldman, in r²SCAN+rVV10 without spin, by our plane-wave PAW DFT code. That relaxed the cell's atoms again at its volume, to 0.003 eV/Å, and found its force constants by perturbation theory, at 500 eV and Γ. They were interpolated to 4×4×4 wavevectors, with the long-ranged forces of the Born charges. A mode's diffusivity sums its couplings to the others by the heat flux, and we gave that sum's delta function a Gaussian's standard deviation of 1.4 meV, which is four spacings of the lower half of the modes. The modes have Bose–Einstein statistics, and the structure is frozen at every temperature. Anharmonicity, the long free paths of sound waves, any electrons' heat and a film's interfaces are left out.", "known_error": "It usually reads low, and it failed its check on films. For about 55 bulk oxide glasses at room temperature, it gave a median 0.8 of the measured value, and 0.65 to 1.1 for eight in ten. About a quarter of those were measured as diffusivities, which we multiplied by our own heat capacities. For 19 oxide and nitride films the median was 0.8 too, but that range was 0.5 to 1.6, and it predicted the changes between one laboratory's films no better than assuming none. In–Zn and In–Ga–Zn oxides read 0.45 to 0.75, and no oxide of Hf or Zr could be checked. Other temperatures are nearly unchecked, and the cold values can be much lower still, as Si₃N₄'s was at 100 K.", "at_300_k_w_per_m_k": 1.09, "along_x_y_and_z_at_300_k_w_per_m_k": [1.07, 1.02, 1.18], "by_temperature_w_per_m_k": {"100 K": 0.426, "150 K": 0.662, "200 K": 0.848, "250 K": 0.988, "300 K": 1.09, "400 K": 1.23, "500 K": 1.3, "600 K": 1.35}}, "dielectric_response": {"method": "Perturbation theory in r²SCAN+rVV10 by our DFT code, on a shifted 2×2×2 mesh, with the ions' part from the harmonic modes at Γ. One soft mode can dominate that part in a cell.", "known_error": "These weren't themselves checked against measurements. In 356 oxide cells both constants were a median 2% above those of a method in VASP, whose static constant erred by about 25% against measured oxides. That one was 1.6 to 1.8 times too high for five of nine films with much La or Zr, and only 0.4 to 0.6 of the four highest measured constants, those of Nb₂O₅, SrTa₂O₆, LaLuO₃ and a bismuth borate.", "electronic_dielectric_constant": 3.46, "static_dielectric_constant": 12.8, "mean_born_charges_e": {"Al": 2.91, "Hf": 4.72, "Nb": 5.31, "O": -2.07}}, "run_times": ["r²SCAN+rVV10 relaxation, perturbation theory with a field and Allen–Feldman sums in our DFT code (102 atoms): 461 s on 16 vCPUs (AMD EPYC)."]}